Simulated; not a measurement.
{"formula": "La6Ag3Zn", "space_group": "P2_1/m", "property": "relaxed structure and formation energy", "method": {"name": "r²SCAN", "program": "dft", "known_error": "On alloys and other crystals with few anions or none in our tests, it missed measured formation enthalpies by 0.05 eV per atom and volumes by 1.5% on average. Its competing phases and elements may have used any of our builds. Put on one zero, their energies agreed within 0.13 meV per atom in nine of ten, but about one magnetic run in fifty ended in another state."}, "notes": ["The hull is built from a list of measured and predicted phases of these elements, in the same method. Most of those were relaxed by a learned potential and then loosely by DFT, which in a few left the potential's cell as it was.", "In our tests the cohesive energies of 22 transition metals missed by 0.4 eV per atom on average, and a compound carries its elements' errors in proportion.", "The states at the Fermi level are averaged over about 0.1 eV.", "A label such as La1 counts that element's sites, in the structure's order.", "The formation energy is relative to double hcp La, fcc Ag and hcp Zn.", "Our list of phases has no other structure of this formula, so none was compared."], "values": {"formation_energy_eV_per_atom": -0.203, "energy_above_hull_meV_per_atom": 32, "cohesive_energy_eV_per_atom": 3.57, "band_gap_eV": 0.0, "states_at_fermi_level_per_eV_per_atom": 0.96, "unenhanced_sommerfeld_coefficient_mJ_per_K2_per_mol_of_atoms": 2.27, "density_g_per_cm3": 6.85, "volume_Å3_per_atom": 29.63, "magnetic_order": "none", "dimensions_of_bonding": 3, "is_polar": false, "nearest_neighbours_Å": {"La–Ag": 3.0, "La–Zn": 3.03}, "neighbours": {"La1": "6 Ag (4 at 3.14 to 3.31 and 2 at 3.84 Å) and 9 La (2 at 3.62 and 7 at 4.06 to 4.13 Å)", "La2": "1 Zn at 3.03 Å, 4 Ag (1 at 3.08, 1 at 3.10 and 2 at 3.22 Å) and 5 La (2 at 3.51, 2 at 3.76 and 1 at 3.91 Å)", "La3": "3 Zn (2 at 3.08 and 1 at 3.33 Å), 3 Ag (1 at 3.19 and 2 at 3.41 Å) and 4 La (2 at 3.76, 1 at 3.79 and 1 at 3.81 Å)", "La4": "3 Ag (2 at 3.27 and 1 at 3.49 Å), 8 La at 3.33 to 4.15 Å and 2 Zn at 3.78 Å", "La5": "4 Ag (1 at 3.00, 2 at 3.16 and 1 at 3.66 Å), 1 Zn at 3.20 Å and 3 La (1 at 3.33 and 2 at 3.43 Å)", "La6": "4 Ag (1 at 3.06, 1 at 3.17 and 2 at 3.36 Å), 2 Zn at 3.53 Å and 7 La at 3.76 to 4.15 Å", "Ag1 and Ag3": "7 La at 3.00 to 3.41 Å and 2 Ag at 3.17 Å", "Ag2": "10 La at 3.10 to 3.84 Å", "Zn": "9 La at 3.03 to 3.78 Å and 1 Ag at 3.68 Å"}, "lowest_mixture_of_other_formulas": [{"formula": "LaAg", "space_group": "Pnma", "share_of_atoms": 0.4, "formation_energy_eV_per_atom": -0.268, "structure_is_by_analogy": true}, {"formula": "La2Ag", "space_group": "Pnma", "share_of_atoms": 0.3, "formation_energy_eV_per_atom": -0.181, "structure_is_by_analogy": true}, {"formula": "La2Zn", "space_group": "I4/mmm", "share_of_atoms": 0.3, "formation_energy_eV_per_atom": -0.242, "structure_is_by_analogy": true}], "energy_above_that_mixture_meV_per_atom": 32}, "structure": {"cell": {"a": 9.41, "b": 5.178, "c": 12.486, "beta": 103.11}, "sites": [["La", "2e", 0.0301, 0.25, 0.1042], ["La", "2e", 0.1556, 0.25, 0.7167], ["La", "2e", 0.3865, 0.25, 0.367], ["La", "2e", 0.6179, 0.25, 0.1528], ["La", "2e", 0.6268, 0.25, 0.8877], ["La", "2e", 0.7935, 0.25, 0.4893], ["Ag", "2e", 0.0454, 0.25, 0.3583], ["Ag", "2e", 0.2775, 0.25, 0.9696], ["Ag", "2e", 0.8372, 0.25, 0.7398], ["Zn", "2e", 0.4385, 0.25, 0.6398]], "relaxed_in": "r²SCAN", "before_relaxation": {"source": "a calculated one from the Alexandria database", "space_group": "P2_1/m", "cell": {"a": 9.452, "b": 5.224, "c": 12.416, "beta": 104.35}, "sites": [["La", "2e", 0.0253, 0.25, 0.1036], ["La", "2e", 0.1557, 0.25, 0.7118], ["La", "2e", 0.3831, 0.25, 0.3615], ["La", "2e", 0.6208, 0.25, 0.154], ["La", "2e", 0.6258, 0.25, 0.8866], ["La", "2e", 0.7872, 0.25, 0.4894], ["Ag", "2e", 0.0442, 0.25, 0.3627], ["Ag", "2e", 0.276, 0.25, 0.9704], ["Ag", "2e", 0.8422, 0.25, 0.7449], ["Zn", "2e", 0.4384, 0.25, 0.6342]]}}, "notes_on_the_results": {"notes": ["DFT reaches this structure both by itself and after a learned potential has taken the relaxation's first steps. No distortion of lower symmetry was looked for, except any that an order of spins or orbitals brings, so the crystal may be unstable against one.", "No lower state came from starting with parallel or opposed spins."]}, "run_times": {"relaxation_and_ground_state": ["The learned potential PET-MAD, first guess at the structure, which DFT may not use (20 atoms): 13 s on 4 vCPUs (AMD EPYC).", "r²SCAN single point, 2 runs (20 atoms, 18 k-points, spin-polarised): 2.4 to 4.4 min each on 4 vCPUs (Intel Xeon).", "r²SCAN single point, 22 runs (20 atoms): from 11 s (60 k-points, light settings) to 2.0 min (60 k-points, spin-polarised, light settings) on 16 vCPUs, summing to 22 min.", "r²SCAN relaxation, 3 runs (20 atoms): from 36 s (72 k-points, 4 steps) to 77 s (72 k-points, 11 steps) on 16 vCPUs (Intel Xeon), summing to 2.9 min.", "r²SCAN single point with band energies (20 atoms, 80 k-points, bands at 141 k-points): 3.0 min on 16 vCPUs (Intel Xeon).", "Together these used 7.9 vCPU-hours."]}}